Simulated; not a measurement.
{"formula": "PaNiBN", "space_group": "P4/nmm", "property": "magnetic ground state among collinear orders", "method": {"name": "r²SCAN", "program": "dft", "known_error": "On metals of V to Ni other than oxides and halides in our tests, it told rightly whether a magnet has a net moment or is an antiferromagnet in 82 of 96, made strong magnets' net moments 14% too large on average, and gave moments to 13 of 22 that have no magnetic order. Its competing phases and elements may have used any of our builds. Put on one zero, their energies agreed within 0.13 meV per atom in nine of ten, but about one magnetic run in fifty ended in another state."}, "notes": ["The moments are spins alone, and a site's is that within a sphere whose radius is about 0.4 of its atom's shortest bond.", "The values with spin–orbit coupling rest on a further run, with no atom moved and the spins started along c. All the others leave it out.", "Few compounds of Pa have been made, so a missing competing phase is likelier than usual.", "Plain r²SCAN's moments in the antiferromagnetic metals that we tested were about right where the measured ones are large, but 1 to 2 μB too high where those are about 2 μB or less. Plain r²SCAN also gives moments, small or large, to many metals that have no magnetic order.", "DFT can miss strong correlation in the 5f bands of protactinium, so the real states at the Fermi level may be quite different."], "caution": "Some of these results are doubtful; see the notes after them.", "structure": {"origin_choice": 2, "cell": {"a": 3.539, "c": 7.431}, "sites": [["Pa", "2c", 0.25, 0.25, 0.3189], ["Ni", "2a", 0.75, 0.25, 0], ["B", "2c", 0.25, 0.25, 0.8426], ["N", "2c", 0.25, 0.25, 0.6383]], "relaxed_in": "r²SCAN", "starting_structure": "a calculated one from the Open Quantum Materials Database"}, "values": {"magnetic_order": "antiferromagnetic", "kind_of_order_is_decided_in_this_method": true, "net_moment_μB_per_formula_unit": 0.0, "site_moments_μB": {"Ni": [0.45, -0.45]}, "with_spin_orbit": {"sizes_of_spin_moments_μB": {"Ni": 0.45}}, "without_it_on_the_same_k_points": {"sizes_of_spin_moments_μB": {"Ni": 0.46}}, "list_of_orders": [{"order": "the ground state's order (spins opposed in none of the Ni–Ni pairs at 2.50 Å and all at 7.43 Å)", "energy_meV_per_magnetic_atom": -4.6}, {"order": "parallel spins", "energy_meV_per_magnetic_atom": 0}, {"order": "spins opposed in 1/4 of the Ni–Ni pairs at 2.50 Å and all at 7.43 Å (0.3 μB on Ni)", "energy_meV_per_magnetic_atom": 11.3}, {"order": "spins opposed in half of the Ni–Ni pairs at 2.50 Å and all at 7.43 Å (0.2 μB on Ni)", "energy_meV_per_magnetic_atom": 17.3}]}, "ground_state": {"method": "r²SCAN", "program": "dft", "energy_above_hull_meV_per_atom": 1}, "notes_on_the_results": {"notes": ["By their coarse meshes of k-points, the list's energies can be several meV off.", "Spins are parallel out to 7.08 Å, and opposed in all of the Ni–Ni pairs at 7.43 Å and in none at 7.51 Å. The spins form alternating (001) layers, 7.4 Å apart. DFT often gives a metal weak moments that the real one lacks, so this one's may not be real.", "This is the lowest state found from ten collinear starts. The list's distances and energies, per Ni, are from rougher runs with fewer k-points, on the structure relaxed from parallel spins. With the full k-points, and relaxed only where that promised a gain, this state lies 5.1 meV per Ni below parallel spins. Relaxing this order promised next to no gain, so its structure is the one to which the parallel start relaxed. The list leaves out the state without moments, which lies at +18.6."]}}